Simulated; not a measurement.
{"formula": "Ca2Pd2Pt", "space_group": "C2/c", "property": "plasma frequency and Fermi velocity", "method": {"name": "r²SCAN", "program": "The DFT code and BoltzTraP2 26.3.1", "known_error": "In our tests on 28 metals, its plasma frequencies missed the measured ones by 13% in the median and were mostly too high, most of all in the magnets Fe and FeSn, at 1.7 and 2.6 times the measured."}, "notes": ["BoltzTraP2 interpolated the bands from 2114 irreducible k-points. The sums over the Fermi surface are at 300 K, without spin–orbit coupling. The plasma frequency is Drude's, unscreened. All electrons are taken to have one mean free path λ, which isn't calculated. Correlations that make electrons heavier are left out."], "values": {"plasma_frequency_eV": 3.05, "rms_fermi_velocity_1e5_m_per_s": 4.73, "resistivity_times_mean_free_path_1e-16_ohm_m2": 27.0, "lowest_plasma_frequency_eV": 2.64, "highest_plasma_frequency_eV": 3.62, "resistivity_times_mean_free_path_along_best_axis_1e-16_ohm_m2": 18.3, "resistivity_times_mean_free_path_along_worst_axis_1e-16_ohm_m2": 37.9}, "structure": {"cell": {"a": 9.455, "b": 5.564, "c": 8.099, "beta": 105.62}, "sites": [["Ca", "8f", 0.151, 0.1366, 0.1516], ["Pd", "8f", 0.1272, 0.3741, 0.4971], ["Pt", "4e", 0, 0.6955, 0.25]], "relaxed_in": "r²SCAN", "starting_structure": "a calculated one from the Alexandria database"}, "ground_state": {"method": "r²SCAN", "program": "dft", "energy_above_hull_meV_per_atom": 55, "magnetic_order": "none"}, "notes_on_the_results": {"notes": ["The plasma frequency is 3.62 eV at 9° from [10−1], 2.81 along b and 2.64 along [101], with a root mean square of 3.05. On their own k-mesh, these sums have 0.33 states per eV and atom at the Fermi level.", "The resistivity times λ is 18.3 × 10⁻¹⁶ Ω m² at 13° from [10−1], 33.3 along b and 37.9 at 4° from [101], with a harmonic mean of 27.0.", "The remaining notes are on the crystal's structure and ground state.", "Another structure of this formula, one from Alexandria in space group Immm, lies 23 meV per atom below the crystal."]}, "run_times": {"this_property": ["r²SCAN single point with band energies, 8 runs (10 atoms, 245 k-points): from 17 s (bands at 277 k-points) to 71 s (bands at 774 k-points) on 16 vCPUs (Intel Xeon), summing to 5.3 min.", "BoltzTraP2, band interpolation and Boltzmann transport, 4 runs (10 atoms, 4 bands): from 6 s (115 irreducible k-points) to 34 s (2,114 irreducible k-points) on 4 vCPUs (Intel Xeon), summing to 52 s.", "Together these used 88 vCPU-minutes."]}}